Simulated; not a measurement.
{"formula": "PrPtGa", "space_group": "Pnma", "property": "orbital make-up of the electronic states", "method": {"name": "r²SCAN, with Löwdin's projections of the states", "program": "our DFT code", "known_error": "In our tests on 61 crystals, our DFT code and VASP agreed within 0.05 eV on a centre and 1 point on a share nine times in ten, but another choice of orbitals often changes a share by 10 to 60% of itself, and typically moves a centre by 0.1 eV, or by 0.3 for an early metal's d and 0.7 for a metal's p."}, "notes": ["Our DFT code projects the states on free atoms' orbitals, made orthogonal by Löwdin's method, and our own script averages over energy, so counts and shares are approximate.", "A shell's centre is the mean energy of the middle 80% of its filled states, over all its element's atoms, and its marks are the means around their 10% and 90% points. Its count includes its share of the bonds, so a formally empty shell has one too.", "Energies are from the Fermi level, and states are counted down to −12 eV, or −17 for Pr 5d, Ga 4s and Ga 4p. A shell may have gaps between its marks, so its centre is a mean and needn't be a level. Weight in a distant band can pull a mark far out, and the centre too.", "Densities of states are of both spins, and are converged to about 5%, except beside narrow peaks and in dips. Those at the Fermi level are averaged over about 0.1 eV, so beside a steep edge they take in its tail.", "The rest of the states lies in shells that aren't named, such as most elements' outer s, or in no orbital, as between the atoms. Most metals' empty p shells aren't projected on, so their neighbours' counts and shares take in part of that weight.", "The d shell of Pr is wide enough to take in part of the neighbours' states, so its weight in the filled states and at the Fermi level can be too high.", "These states are calculated without spin–orbit coupling, which would split Pt 5d.", "The remaining notes are on the crystal's structure and ground state.", "Pr is calculated as trivalent, with its 4f electrons held in the core, so their moment and levels are left out. Its PAW file is pslibrary's, regenerated with an added f projector that was set by agreement with VASP.", "The ground state's values with spin–orbit coupling are our DFT code's without it, plus the changes that VASP finds in r²SCAN, since our DFT code can't add it with our PAW files that hold 4f electrons in the core."], "caution": "The crystal's structure or ground state is in some doubt; see the notes after the results.", "values": {"filled_shells": {"Pr 5d": {"electrons_per_atom": 2.2, "centre_eV": -2.67, "lower_mark_eV": -6.3, "upper_mark_eV": -0.4}, "Pt 5d": {"electrons_per_atom": 8.9, "centre_eV": -3.5, "lower_mark_eV": -4.6, "upper_mark_eV": -2.4}, "Ga 4s": {"electrons_per_atom": 1.2, "centre_eV": -6.58, "lower_mark_eV": -8.2, "upper_mark_eV": -1.9}, "Ga 4p": {"electrons_per_atom": 2.1, "centre_eV": -2.7, "lower_mark_eV": -5.2, "upper_mark_eV": -0.4}}, "states_at_the_fermi_level_per_eV_per_atom": 0.54, "mean_states_per_eV_per_atom_in_ranges_from_the_fermi_level": {"−1.5 to 0 eV": 0.51, "−0.3 to 0 eV": 0.5, "0 to 0.3 eV": 0.58, "0 to 1.5 eV": 0.57}, "shares_at_the_fermi_level_percent": {"Pr 5d": 40, "Ga 4p": 35, "Pt 5d": 12, "Ga 4s": 3, "the rest": 10}, "states_at_the_fermi_level_per_eV_per_atom_of_its_element": {"Pr 5d": 0.65, "Pt 5d": 0.2, "Ga 4s": 0.043, "Ga 4p": 0.57}}, "structure": {"cell": {"a": 7.248, "b": 4.511, "c": 7.744}, "sites": [["Pr", "4c", 0.018, 0.25, 0.1973], ["Pt", "4c", 0.2881, 0.25, 0.9042], ["Ga", "4c", 0.1696, 0.25, 0.5771]], "relaxed_in": "r²SCAN", "starting_structure": "a calculated one from the Materials Project"}, "ground_state": {"method": "r²SCAN", "program": "our DFT code", "energy_above_hull_meV_per_atom": 0, "magnetic_order_without_4f_moments": "none"}, "notes_on_the_results": {"notes": ["Within 1.5 eV of the Fermi level the density of states, per eV and atom and averaged over about 0.1 eV, is highest (0.75) at +1.35 eV. Within 1.5 eV of the Fermi level it is lowest (0.23) at the lower end of that range.", "The remaining notes are on the crystal's structure and ground state.", "Learned potentials relaxed some other structures of this formula and put them higher, and DFT didn't calculate them, so one may still be lower."]}, "run_times": {"this_property": ["Our DFT code, r²SCAN single point with density of states (12 atoms, 200 k-points, 1,215-point k-mesh for the density of states): 36 s on 16 vCPUs (AMD EPYC)."]}}